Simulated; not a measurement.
{"formula": "Ta2V4Ge3C3", "space_group": "C2/c", "property": "Bader charges", "method": {"name": "r²SCAN, with Bader's analysis of the density", "program": "our DFT code", "known_error": "In our tests on over 100 crystals, our DFT code's and VASP's mean charges of an element differed by 0.01 e in the median, and by about 0.3 e at most, in perchlorates, where our DFT code's match a calculation with all the electrons."}, "notes": ["A Bader charge is not an oxidation state: in a salt it's usually smaller, and in an alloy it also counts how the atoms share the space.", "Our own script averages the atoms' charges, and gives any maximum of the density on a bond between two like atoms of a non-metal or metalloid to those atoms.", "Electrons between the atoms, as in an electride, count as an atom's unless the density has a maximum there.", "The values leave out spin–orbit coupling."], "structure": {"cell": {"a": 9.238, "b": 5.332, "c": 12.604, "beta": 104.13}, "sites": [["Ta", "8f", 0.0507, 0.0835, 0.9017], ["V", "8f", 0.1117, 0.417, 0.0852], ["V", "8f", 0.2214, 0.4167, 0.4148], ["Ge", "4e", 0, 0.5486, 0.25], ["Ge", "8f", 0.1839, 0.1003, 0.2497], ["C", "4c", 0.25, 0.25, 0], ["C", "8f", 0.0845, 0.2529, 0.5]], "relaxed_in": "r²SCAN", "starting_structure": "a calculated one from the Open Quantum Materials Database"}, "values": {"mean_charges_e": {"Ta": 1.56, "V": 1.26, "Ge": -0.85, "C": -1.87}, "mean_basin_volumes_Å3": {"Ta": 12.7, "V": 9.1, "Ge": 18.6, "C": 11.0}}, "ground_state": {"method": "r²SCAN", "program": "our DFT code", "energy_above_hull_meV_per_atom": 10, "magnetic_order": "none"}, "run_times": {"this_property": ["Our DFT code, r²SCAN single point with Bader charges (24 atoms, 288 k-points): 40 s on 16 vCPUs (AMD EPYC)."]}}